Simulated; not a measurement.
{"formula": "Ag2FeNpO6", "space_group": "C2/m", "property": "Mössbauer parameters", "of": {"nucleus": "237Np"}, "method": {"name": "r²SCAN", "program": "dft", "known_error": "In our tests its isomer shifts missed 6 measured ones by 6 mm/s on average, of a range of 92."}, "notes": ["The parameters are for atoms at rest. They are calculated with harder PAW data than usual. Velocities are for the γ ray of 59.54 keV. They are calculated without the U, on the structure and in the magnetic order that r²SCAN+U gave. The coupling is eQVzz, for the ground level's tabulated quadrupole moment Q of +3886 mb (Stone, IAEA, INDC(NDS)-0833, 2021).", "The isomer shift is against NpAl₂, from the density at the nucleus by a straight line that is fitted to the measured shifts of 6 sites. So few sites, of which only one is in a metal, make the known error itself unsure. The one of Np(VI) was missed by 16 mm/s when it was left out of the fit. We haven't compared this nucleus's calculated couplings with measured ones.", "Spin–orbit coupling is left out, which can move the gradients at and beside Np. In our tests it moved some heavy elements' by next to nothing, and Bi's in Bi₂Se₃ by over half.", "The gradients are those of the magnetic state, whose order, uneven filling of the orbitals or slight distortion can give a site a gradient or an asymmetry that the structure's symmetry forbids.", "The remaining notes are on the crystal's structure and ground state.", "In our tests on oxides, the gap in r²SCAN with a U missed measured ones by 0.5 eV on average, and was about as often too wide as too narrow.", "With spin–orbit coupling a gap in r²SCAN+U is usually too narrow, so it needn't be nearer the real one than the gap without.", "r²SCAN+U can choose the wrong magnetic order, or give one to a crystal that really has none."], "values": {"sites": {"Np": {"isomer_shift_mm_per_s": -75, "quadrupole_coupling_mm_per_s": null}}}, "structure": {"cell": {"a": 9.585, "b": 5.681, "c": 5.534, "beta": 125.16}, "sites": [["Ag", "4i", 0.2483, 0, 0.7577], ["Fe", "2a", 0, 0, 0], ["Np", "2d", 0, 0.5, 0.5], ["O", "4i", 0.2496, 0, 0.3434], ["O", "8j", 0.0485, 0.248, 0.7995]], "relaxed_in": "r²SCAN+U (U = 2.5 eV on Fe and 1 eV on Np)", "starting_structure": "a calculated one from the Alexandria database"}, "ground_state": {"method": "r²SCAN+U", "program": "dft", "energy_above_hull_meV_per_atom": 82, "magnetic_order": "antiferromagnetic"}, "notes_on_the_results": {"notes": ["At Np the calculation gives a quadrupole coupling eQVzz of +5.06 mm/s, from Vzz = +2.59 at 25° to its shortest bond (to O) and η = 0.77, with Vzz in 10²¹ V/m².", "No quadrupole coupling is given as a value, since the f shell may be partly filled, and this calculation can't be relied on for which of its orbitals are filled.", "No hyperfine field is given, since at Np it usually comes mostly from the 5f electrons' orbital moment, which needs spin–orbit coupling."]}, "run_times": {"this_property": ["r²SCAN single point (20 atoms, 36 k-points, spin-polarised): 48 s on 4 vCPUs (Intel Xeon).", "r²SCAN single point (20 atoms, 150 k-points, spin-polarised): 37 s on 16 vCPUs (Intel Xeon).", "r²SCAN single point with electric field gradients (20 atoms, 150 k-points, spin-polarised, 800 eV cutoff): 43 s on 16 vCPUs (AMD EPYC).", "Together these used 25 vCPU-minutes."]}}